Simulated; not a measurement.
{"material": "NiAl(110) on GaN(10−10) (wurtzite structure)", "family": "metal films on ceramics with which they would react", "design": {"metal": "NiAl(110)", "substrate": "GaN(10-10)"}, "interface": "NiAl(110) on GaN(10−10) (wurtzite structure)", "metal_structure": "caesium chloride", "model": "A clean film on a clean face, at 0 K. It is strained to a common cell with at least six of its atoms to a layer, and never to a smaller one or a multiple of that, even where the two lattices match, so it usually meets the face at many different sites. The work of adhesion is the work to part them, or twice the metal's surface energy if that is less. The contact angle follows from it by the Young–Dupré equation.", "method": "r²SCAN+rVV10 with PAW at 450 eV, in the DFT code. The learned potential PET-MAD searched for the face's reconstruction and the film's placing, and DFT relaxed the lowest that it found, with the ceramic's lower half held and the film's outer layers rigid. There is no dipole correction. Each material's crystal and surface energy, and an insulator's band edges, were calculated once beforehand, and aren't among this design's timed runs.", "check_against_measurements": {"summary": "This method failed its check. On 45 pairs that would react, changes in the work of adhesion were 1.3 J/m² from those of liquid drops, mostly read at second hand, where 0.45 was allowed and predicting none gives 0.94. Under half of the large changes had the right sign. The drops' works were divided by 0.78, for temperature. A real drop lies on the products of its reaction, while this film lies on the unreacted crystal. The angle was not scored, and the height and any barrier are unchecked.", "properties": {}}, "known_limit": "The work to part is the strained film's, while the metal's surface energy is the unstrained one. The contact angle, the cap on the work of adhesion and any interface energy therefore mix the two, and may be biased where the strain changes the film's area by over 5%, as it does in this cell. The size of that bias wasn't calculated.", "warnings": ["The film is perfectly ordered, and none of its elements is let gather at a face. Its contact angle is only formal."], "work_of_adhesion_J_per_m2": 2.07, "work_to_part_J_per_m2": 2.07, "work_to_part_before_sides_relax_J_per_m2": 3.1, "work_to_part_by_PET_MAD_J_per_m2": 1.66, "given_back_as_sides_relax_J_per_m2": {"film": 0.37, "ceramic": 0.67}, "contact_angle_degrees": 88, "metal_surface_energy_J_per_m2": 2.0, "ceramic_surface_energy_mean_of_both_faces_J_per_m2": 2.07, "first_layer_above_highest_ceramic_atom_angstrom": 2.0, "first_layer_to_nearest_ceramic_atom": {"Al–Ga": {"least_angstrom": 2.52, "mean_angstrom": 2.73, "film_atoms": 9, "film_atoms_near_the_least": 6, "near_means_within_angstrom": 0.35}, "Al–N": {"least_angstrom": 1.94, "mean_angstrom": 2.51, "film_atoms": 9, "film_atoms_near_the_least": 5, "near_means_within_angstrom": 0.35}, "Ni–Ga": {"least_angstrom": 2.31, "mean_angstrom": 2.63, "film_atoms": 9, "film_atoms_near_the_least": 7, "near_means_within_angstrom": 0.35}, "Ni–N": {"least_angstrom": 1.96, "mean_angstrom": 2.81, "film_atoms": 9, "film_atoms_near_the_least": 2, "near_means_within_angstrom": 0.35}}, "in_the_top_angstrom_of_a_cell_of_the_bare_face": "2 N and 2 Ga", "area_angstrom2": 115.0, "film_principal_strains": [0.0589, 0.0452], "angle_as_laid_between_film_shortest_in_plane_bond_and_face_shortest_repeat_degrees": 19.2, "k_mesh": [5, 1, 1], "electron_barrier_with_HSE06_edges_eV": 1.33, "ceramic_HSE06_gap_on_its_mesh_eV": 3.25, "barrier_range_over_the_middle_atoms_eV": 0.52, "barrier_definition": "The bulk's HSE06 conduction edge, lined up on the electrostatic potential at the slab's middle atoms, less the slab's r²SCAN+rVV10 Fermi level. The range is the span of those atoms' line-ups. That span is between single sites of a thin, relaxed slab, and isn't the mean's error. In 173 test designs the innermost atoms alone moved the mean by at most about 0.25 eV.", "bulk_HSE06_and_r2SCAN_edges_seconds_on_16_CPUs": 12, "crystals": ["NiAl is indexed in Pm-3m, with a = 2.857 Å, as DFT relaxed it. It started from the Crystallography Open Database's entry 9008802, which PET-MAD relaxed first."], "structure_relaxed_by_PET_MAD": {"cell_angstrom": [[0.0, 5.173, 0.0], [-22.234, 0.0, 0.0], [0.0, 0.0, 25.453]], "elements": ["Ga", "Ga", "Ga", "Ga", "Ga", "Ga", "Ga", "N", "N", "N", "N", "N", "N", "N", "Ga", "Ga", "Ga", "Ga", "Ga", "Ga", "Ga", "N", "N", "N", "N", "N", "N", "N", "Ga", "Ga", "Ga", "Ga", "Ga", "Ga", "Ga", "N", "N", "N", "N", "N", "N", "N", "Ga", "Ga", "Ga", "Ga", "Ga", "Ga", "Ga", "N", "N", "N", "N", "N", "N", "N", "Ga", "Ga", "Ga", "Ga", "Ga", "Ga", "Ga", "N", "N", "N", "N", "N", "N", "N", "Ga", "Ga", "Ga", "Ga", "Ga", "Ga", "Ga", "N", "N", "N", "N", "N", "N", "N", "Al", "Al", "Al", "Al", "Al", "Al", "Al", "Al", "Al", "Ni", "Ni", "Ni", "Ni", "Ni", "Ni", "Ni", "Ni", "Ni", "Al", "Al", "Al", "Al", "Al", "Al", "Al", "Al", "Al", "Ni", "Ni", "Ni", "Ni", "Ni", "Ni", "Ni", "Ni", "Ni", "Al", "Al", "Al", "Al", "Al", "Al", "Al", "Al", "Al", "Ni", "Ni", "Ni", "Ni", "Ni", "Ni", "Ni", "Ni", "Ni", "Al", "Al", "Al", "Al", "Al", "Al", "Al", "Al", "Al", "Ni", "Ni", "Ni", "Ni", "Ni", "Ni", "Ni", "Ni", "Ni"], "positions_angstrom": [[-19.058, 0.158, 5.717], [-15.882, 0.158, 5.717], [-12.706, 0.158, 5.717], [-9.53, 0.158, 5.717], [-6.354, 0.158, 5.717], [-3.177, 0.158, 5.717], [-0.001, 0.158, 5.717], [-19.059, 1.953, 5.5], [-15.883, 1.953, 5.5], [-12.707, 1.953, 5.5], [-9.53, 1.953, 5.5], [-6.354, 1.953, 5.5], [-3.178, 1.953, 5.5], [-0.002, 1.953, 5.5], [-17.471, 2.57, 6.298], [-14.295, 2.57, 6.298], [-11.118, 2.57, 6.298], [-7.942, 2.57, 6.298], [-4.766, 2.57, 6.298], [-1.59, 2.57, 6.298], [-20.647, 2.57, 6.298], [-17.47, 4.512, 6.34], [-14.294, 4.512, 6.34], [-11.118, 4.512, 6.34], [-7.942, 4.512, 6.34], [-4.765, 4.512, 6.34], [-1.589, 4.512, 6.34], [-20.647, 4.512, 6.34], [-17.469, 0.008, 8.232], [-14.293, 0.008, 8.232], [-11.117, 0.008, 8.232], [-7.941, 0.008, 8.232], [-4.764, 0.008, 8.232], [-1.588, 0.008, 8.232], [-20.646, 0.008, 8.232], [-17.469, 1.957, 8.232], [-14.293, 1.957, 8.232], [-11.117, 1.957, 8.232], [-7.941, 1.957, 8.232], [-4.764, 1.957, 8.232], [-1.588, 1.957, 8.232], [-20.646, 1.957, 8.232], [-19.059, 2.592, 9.103], [-15.872, 2.6, 9.115], [-12.709, 2.595, 9.085], [-9.529, 2.582, 9.108], [-6.352, 2.569, 9.094], [-3.182, 2.565, 9.141], [0.003, 2.574, 9.105], [-19.062, 4.544, 9.125], [-15.873, 4.558, 9.162], [-12.704, 4.541, 9.106], [-9.525, 4.534, 9.137], [-6.357, 4.518, 9.13], [-3.18, 4.53, 9.202], [-0.003, 4.525, 9.136], [-19.051, 5.216, 10.973], [-15.838, 5.231, 11.047], [-12.676, 5.218, 10.928], [-9.539, 5.157, 11.019], [-6.408, 5.127, 10.975], [-3.2, 5.119, 11.118], [-0.005, 5.142, 11.0], [-19.055, 1.984, 10.96], [-15.831, 2.006, 10.983], [-12.71, 1.983, 10.922], [-9.547, 1.929, 10.951], [-6.35, 1.904, 10.91], [-3.231, 1.91, 11.01], [0.021, 1.915, 10.931], [-17.441, 2.671, 11.786], [-14.238, 2.62, 11.929], [-11.147, 2.665, 11.803], [-7.922, 2.434, 11.849], [-4.839, 2.577, 11.943], [-1.584, 2.425, 11.852], [-20.647, 2.609, 11.906], [-17.471, 4.585, 11.856], [-14.213, 4.623, 11.968], [-11.133, 4.571, 11.875], [-7.985, 4.463, 11.982], [-4.866, 4.568, 12.05], [-1.539, 4.413, 12.026], [-20.628, 4.601, 11.939], [-5.633, 5.283, 13.788], [-3.359, 7.053, 14.168], [-8.239, 9.027, 13.87], [-13.459, 5.112, 13.744], [-10.782, 6.876, 14.148], [-15.619, 8.631, 14.196], [-20.687, 5.289, 13.749], [-18.266, 6.976, 14.155], [-23.21, 8.995, 13.894], [-5.782, 7.76, 14.172], [-3.379, 4.467, 14.218], [-8.104, 6.402, 14.05], [-13.299, 7.598, 14.162], [-10.968, 4.275, 13.882], [-15.777, 6.18, 14.185], [-20.733, 7.748, 14.24], [-17.763, 4.307, 13.81], [-23.189, 6.427, 14.066], [-7.094, 7.06, 16.037], [-4.62, 8.766, 16.021], [-9.546, 5.291, 15.896], [-14.515, 6.963, 16.057], [-12.016, 8.707, 15.955], [-17.0, 5.278, 15.991], [-21.985, 7.046, 16.046], [-19.388, 8.828, 15.913], [-24.356, 5.366, 15.992], [-4.647, 6.128, 16.016], [-24.368, 8.001, 16.013], [-7.029, 4.494, 15.846], [-12.084, 6.053, 15.965], [-9.521, 7.961, 15.907], [-14.43, 4.431, 15.986], [-19.515, 6.152, 16.007], [-17.011, 7.899, 16.041], [-21.87, 4.504, 15.815], [-5.863, 5.316, 17.933], [-3.393, 7.04, 17.933], [-8.334, 8.764, 17.933], [-13.274, 5.316, 17.933], [-10.804, 7.04, 17.933], [-15.745, 8.764, 17.933], [-20.686, 5.316, 17.933], [-18.215, 7.04, 17.933], [-23.156, 8.764, 17.933], [-5.863, 7.902, 17.933], [-3.393, 4.454, 17.933], [-8.334, 6.178, 17.933], [-13.274, 7.902, 17.933], [-10.804, 4.454, 17.933], [-15.745, 6.178, 17.933], [-20.686, 7.902, 17.933], [-18.215, 4.454, 17.933], [-23.156, 6.178, 17.933], [-7.098, 7.04, 19.954], [-4.628, 8.764, 19.954], [-9.569, 5.316, 19.954], [-14.51, 7.04, 19.954], [-12.039, 8.764, 19.954], [-16.98, 5.316, 19.954], [-21.921, 7.04, 19.954], [-19.45, 8.764, 19.954], [-24.391, 5.316, 19.954], [-4.628, 6.178, 19.954], [-24.391, 7.902, 19.954], [-7.098, 4.454, 19.954], [-12.039, 6.178, 19.954], [-9.569, 7.902, 19.954], [-14.51, 4.454, 19.954], [-19.45, 6.178, 19.954], [-16.98, 7.902, 19.954], [-21.921, 4.454, 19.954]]}, "structure_relaxed_by_DFT": {"cell_angstrom": [[0.0, 5.173, 0.0], [-22.234, 0.0, 0.0], [0.0, 0.0, 25.453]], "elements": ["Ga", "Ga", "Ga", "Ga", "Ga", "Ga", "Ga", "N", "N", "N", "N", "N", "N", "N", "Ga", "Ga", "Ga", "Ga", "Ga", "Ga", "Ga", "N", "N", "N", "N", "N", "N", "N", "Ga", "Ga", "Ga", "Ga", "Ga", "Ga", "Ga", "N", "N", "N", "N", "N", "N", "N", "Ga", "Ga", "Ga", "Ga", "Ga", "Ga", "Ga", "N", "N", "N", "N", "N", "N", "N", "Ga", "Ga", "Ga", "Ga", "Ga", "Ga", "Ga", "N", "N", "N", "N", "N", "N", "N", "Ga", "Ga", "Ga", "Ga", "Ga", "Ga", "Ga", "N", "N", "N", "N", "N", "N", "N", "Al", "Al", "Al", "Al", "Al", "Al", "Al", "Al", "Al", "Ni", "Ni", "Ni", "Ni", "Ni", "Ni", "Ni", "Ni", "Ni", "Al", "Al", "Al", "Al", "Al", "Al", "Al", "Al", "Al", "Ni", "Ni", "Ni", "Ni", "Ni", "Ni", "Ni", "Ni", "Ni", "Al", "Al", "Al", "Al", "Al", "Al", "Al", "Al", "Al", "Ni", "Ni", "Ni", "Ni", "Ni", "Ni", "Ni", "Ni", "Ni", "Al", "Al", "Al", "Al", "Al", "Al", "Al", "Al", "Al", "Ni", "Ni", "Ni", "Ni", "Ni", "Ni", "Ni", "Ni", "Ni"], "positions_angstrom": [[-19.058, 0.158, 5.717], [-15.882, 0.158, 5.717], [-12.706, 0.158, 5.717], [-9.53, 0.158, 5.717], [-6.354, 0.158, 5.717], [-3.177, 0.158, 5.717], [-0.001, 0.158, 5.717], [-19.059, 1.953, 5.5], [-15.883, 1.953, 5.5], [-12.707, 1.953, 5.5], [-9.53, 1.953, 5.5], [-6.354, 1.953, 5.5], [-3.178, 1.953, 5.5], [-0.002, 1.953, 5.5], [-17.471, 2.57, 6.298], [-14.295, 2.57, 6.298], [-11.118, 2.57, 6.298], [-7.942, 2.57, 6.298], [-4.766, 2.57, 6.298], [-1.59, 2.57, 6.298], [-20.647, 2.57, 6.298], [-17.47, 4.512, 6.34], [-14.294, 4.512, 6.34], [-11.118, 4.512, 6.34], [-7.942, 4.512, 6.34], [-4.765, 4.512, 6.34], [-1.589, 4.512, 6.34], [-20.647, 4.512, 6.34], [-17.469, 0.008, 8.232], [-14.293, 0.008, 8.232], [-11.117, 0.008, 8.232], [-7.941, 0.008, 8.232], [-4.764, 0.008, 8.232], [-1.588, 0.008, 8.232], [-20.646, 0.008, 8.232], [-17.469, 1.957, 8.232], [-14.293, 1.957, 8.232], [-11.117, 1.957, 8.232], [-7.941, 1.957, 8.232], [-4.764, 1.957, 8.232], [-1.588, 1.957, 8.232], [-20.646, 1.957, 8.232], [-19.061, 2.589, 9.105], [-15.873, 2.594, 9.125], [-12.709, 2.588, 9.092], [-9.526, 2.573, 9.117], [-6.352, 2.564, 9.098], [-3.181, 2.562, 9.143], [0.001, 2.57, 9.103], [-19.062, 4.54, 9.116], [-15.871, 4.553, 9.155], [-12.704, 4.534, 9.094], [-9.526, 4.524, 9.116], [-6.357, 4.512, 9.11], [-3.182, 4.525, 9.182], [0.001, 4.519, 9.115], [-19.061, 5.204, 10.97], [-15.834, 5.217, 11.046], [-12.666, 5.2, 10.922], [-9.531, 5.135, 10.999], [-6.404, 5.116, 10.956], [-3.197, 5.11, 11.102], [-0.005, 5.131, 10.98], [-19.068, 1.972, 10.944], [-15.838, 1.99, 10.984], [-12.711, 1.961, 10.916], [-9.534, 1.902, 10.946], [-6.339, 1.886, 10.897], [-3.224, 1.897, 10.99], [0.028, 1.898, 10.904], [-17.46, 2.639, 11.804], [-14.236, 2.594, 11.943], [-11.139, 2.625, 11.817], [-7.902, 2.405, 11.865], [-4.828, 2.57, 11.953], [-1.573, 2.389, 11.859], [-20.662, 2.591, 11.907], [-17.471, 4.558, 11.817], [-14.201, 4.6, 11.953], [-11.123, 4.534, 11.833], [-7.98, 4.411, 11.919], [-4.865, 4.572, 12.012], [-1.539, 4.382, 11.946], [-20.634, 4.592, 11.931], [-5.64, 5.261, 13.764], [-3.379, 7.076, 14.161], [-8.272, 9.119, 13.817], [-13.463, 5.12, 13.736], [-10.774, 6.907, 14.142], [-15.593, 8.634, 14.19], [-20.709, 5.304, 13.736], [-18.259, 6.974, 14.143], [-23.289, 9.108, 13.834], [-5.821, 7.727, 14.14], [-3.41, 4.487, 14.267], [-8.13, 6.502, 14.078], [-13.304, 7.593, 14.156], [-10.975, 4.328, 13.838], [-15.746, 6.197, 14.17], [-20.738, 7.747, 14.218], [-17.711, 4.285, 13.743], [-23.172, 6.542, 14.064], [-7.091, 7.091, 16.028], [-4.652, 8.744, 15.992], [-9.559, 5.321, 15.862], [-14.508, 6.97, 16.038], [-11.998, 8.705, 15.915], [-17.017, 5.285, 15.948], [-21.983, 7.084, 16.026], [-19.387, 8.849, 15.854], [-24.356, 5.42, 15.96], [-4.684, 6.105, 15.982], [-24.357, 8.063, 15.974], [-7.048, 4.519, 15.807], [-12.103, 6.03, 15.914], [-9.491, 8.005, 15.882], [-14.407, 4.438, 15.956], [-19.553, 6.177, 15.976], [-17.005, 7.914, 15.995], [-21.883, 4.521, 15.773], [-5.865, 5.328, 17.881], [-3.395, 7.052, 17.881], [-8.336, 8.777, 17.881], [-13.277, 5.328, 17.881], [-10.806, 7.052, 17.881], [-15.747, 8.777, 17.881], [-20.688, 5.328, 17.881], [-18.218, 7.052, 17.881], [-23.158, 8.777, 17.881], [-5.865, 7.914, 17.881], [-3.395, 4.466, 17.881], [-8.336, 6.19, 17.881], [-13.277, 7.914, 17.881], [-10.806, 4.466, 17.881], [-15.747, 6.19, 17.881], [-20.688, 7.914, 17.881], [-18.218, 4.466, 17.881], [-23.158, 6.19, 17.881], [-7.101, 7.052, 19.902], [-4.63, 8.777, 19.902], [-9.571, 5.328, 19.902], [-14.512, 7.052, 19.902], [-12.042, 8.777, 19.902], [-16.982, 5.328, 19.902], [-21.923, 7.052, 19.902], [-19.453, 8.777, 19.902], [-24.394, 5.328, 19.902], [-4.63, 6.19, 19.902], [-24.394, 7.914, 19.902], [-7.101, 4.466, 19.902], [-12.041, 6.19, 19.902], [-9.571, 7.914, 19.902], [-14.512, 4.466, 19.902], [-19.453, 6.19, 19.902], [-16.982, 7.914, 19.902], [-21.923, 4.466, 19.902]]}, "notes_on_the_results": {"warnings": ["By PET-MAD's energies of known phases, these two would react, by 0.35 eV an atom. This is their contact before any new phase has grown."]}, "run_times": ["search of a film's placings with PET-MAD (156 atoms): 113 s on 16 vCPUs (AMD EPYC).", "r²SCAN+rVV10 relaxation of a slab, 5 runs (72 to 156 atoms): 63 to 431 s each on 16 vCPUs (AMD EPYC, Intel Xeon).", "r²SCAN+rVV10 levels of a slab (156 atoms): 72 s on 16 vCPUs (AMD EPYC)."]}